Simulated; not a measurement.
{"formula": "MnV2O4", "space_group": "Fd-3m", "property": "the elastic constants, and the bulk, shear and Young's moduli", "method": {"name": "small strains, starting from the crystal as relaxed in r²SCAN+D3", "program": "our DFT code", "run_in": "r²SCAN+D3", "as_run": ["Our DFT code strained the relaxed crystal, in r²SCAN+D3."], "in_general": "The cell is strained slightly along each independent direction, its atoms are relaxed, and the elastic constants are read from the stresses, in the ground state's own method and magnetic order. The moduli are Hill's means for a dense polycrystal at 0 K. They say how a perfect crystal gives at first, and nothing of when it yields or breaks. Our DFT code, VASP or ABINIT gives the forces and stresses, and our own scripts fit the constants to them. Outside our DFT code they also relax the atoms, and they correct VASP's stress for its cutoff."}, "notes": ["Our DFT code strained the relaxed crystal, in r²SCAN+D3."], "caution": "Some of these results are doubtful; see the notes after them.", "values": {"bulk_modulus_in_GPa": 181, "shear_modulus_in_GPa": 47, "Young's_modulus_in_GPa": 129}, "structure": {"origin_choice": 2, "cell": {"a": 8.438}, "sites": [["Mn", "8a", 0.125, 0.125, 0.125], ["V", "16d", 0.5, 0.5, 0.5], ["O", "32e", 0.2617, 0.2617, 0.2617]], "relaxed_in": "r²SCAN+D3", "starting_structure": "a measured one from the Crystallography Open Database"}, "notes_on_the_results": {"notes": ["Elastic constants in GPa (atoms relaxed under strains of about 1%, averaged over magnetic domains): C₁₁ = 219, C₁₂ = 162, C₄₄ = 64.9.", "A polycrystal, by Hill's mean: bulk modulus 181 GPa, shear modulus 46.6 GPa, Young's modulus 129 GPa, Poisson's ratio 0.38."], "on_the_method": {"caveats": ["D3's coefficients change steeply with this crystal's size, which may have given it a false cell, energy, modulus or magnetic order."]}}, "run_times": {"this_calculation": ["Our DFT code, r²SCAN+D3 relaxation in a fixed cell for the elastic constants, 5 runs (14 atoms, 12×12×12 k-mesh, spin-polarised): from 2.3 min (2 steps) to 10 min (6 steps) on 16 vCPUs, summing to 32 min."]}}